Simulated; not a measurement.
{"material": "amorphous B₃₅C₂₈N₂₅H₁₂ at 3.049 g/cm³", "family": "covalent amorphous films", "design": {"base": "B", "second": "H", "second_percent": 12, "third": "C", "third_percent": 28, "fourth": "N", "fourth_percent": 25, "packing": 96}, "nominal_atomic_percent": {"B": 35.0, "C": 28.0, "H": 12.0, "N": 25.0}, "method": "One cell of this glass, which learned potentials quenched from the melt and DFT then relaxed. One cell's values scatter about the glass's. Springs hindered gas molecules from forming while it was hot, and where there is Si they also hinder any O from bonding to C or H. The density is an input. So fast a quench leaves far more dangling bonds than a real film has, and the composition may really crystallise or unmix. VASP then calculated the cells in r²SCAN+rVV10 at one k-point, without spin. A cell counts as relaxed if no force is over 0.15 eV/Å. A learned potential proposes how the ions follow a strain or a field, and directions in which it slides are pinned. That can leave one cell's modulus a fifth too high. The moduli are Voigt's averages, an upper bound. Neighbours are counted within 0.4 Å of the sum of their covalent radii but not across four-membered rings, and their means are over the atoms other than hydrogen. The mean bond length averages each kind of bond's median, and leaves out bonds to hydrogen. The formation energy is from the elements' crystals and molecules, whose runs had their own cutoff and k-meshes, with no correction. The electrons' responses are plain r²SCAN's. The spectrum is of independent electrons on a finer mesh, with the empty bands raised by HSE06's shift. The index is at 633 nm, from ε∞ in a finite field, with that spectrum's dispersion. A defect's absorption can pull a cell's index below √ε∞.", "check_against_measurements": {"summary": "Against measurements on deposited films, at their measured densities, this method's mean error, and its root-mean-square error in a change, were: Young's modulus 15% high and 31% (9 cases, and 4 with no value); index 31% high and 76% (10 cases, and 7 with no value); dielectric constant κ 4% low and 23% (13 cases, and 1 with no value). Over amorphous materials of all sorts, they were 1% high and 2% for 50 bond lengths, and 1% high and 13% for 53 coordination numbers. The index did no better than predicting no change. No formation energy or thermal conductivity was compared.", "properties": {"Young's modulus": {"bar": "missed, with an error in a change of 31%, against a bar of 22% and 143% for predicting no change", "least_change_taken_as_resolved": "37%"}, "dielectric constant κ": {"bar": "missed, with an error in a change of 23%, against a bar of 15% and 40% for predicting no change", "least_change_taken_as_resolved": "27%"}, "mean bond length": {"bar": "missed, with an error in a change of 2.7% among films, against a bar of 2% and 22% for predicting no change", "least_change_taken_as_resolved": "4%"}, "mean coordination number": {"bar": "missed, with an error in a change of 13% (15% among films), against a bar of 10% and 69% for predicting no change", "least_change_taken_as_resolved": "17%"}}, "failed": {"refractive index": "an error in a change of 76%, against a bar of 3.5% and 18% for predicting no change"}}, "atoms_in_the_cell": {"B": 38, "C": 31, "H": 13, "N": 27}, "density_g_per_cm3": 3.049, "youngs_modulus_gpa": 537.243, "mean_coordination": 3.771, "mean_bond_length_angstrom": 1.54, "formation_energy_ev_per_atom": -0.14, "pressure_gpa": 23.889, "bulk_modulus_gpa": 326.687, "shear_modulus_gpa": 219.119, "failures": [], "structure_from_the_learned_potential": {"cubic_cell_side_angstrom": 8.616, "positions_angstrom": {"B": [[7.25, 3.561, 1.462], [2.953, 3.851, 3.619], [8.427, 1.757, 6.313], [1.492, 0.007, 5.592], [6.019, 5.826, 1.773], [4.446, 6.048, 3.527], [5.684, 6.41, 7.722], [7.98, 5.897, 0.61], [8.275, 1.492, 1.034], [2.357, 8.612, 0.916], [0.598, 4.233, 2.54], [6.594, 2.657, 7.876], [0.26, 7.948, 0.14], [8.119, 5.375, 3.781], [6.74, 4.703, 6.113], [6.23, 7.089, 5.471], [4.343, 4.175, 8.483], [4.464, 0.145, 8.322], [0.902, 6.199, 5.741], [0.515, 3.895, 5.478], [1.386, 0.901, 2.849], [6.548, 7.941, 0.249], [3.092, 1.792, 4.751], [7.919, 3.36, 3.563], [5.037, 0.142, 4.177], [2.838, 8.115, 3.512], [7.727, 7.459, 2.504], [3.77, 1.74, 2.555], [4.713, 8.023, 1.871], [5.123, 3.629, 4.14], [2.326, 4.415, 1.078], [1.318, 6.73, 2.066], [5.939, 1.44, 1.323], [8.426, 4.446, 8.034], [4.746, 2.959, 6.382], [3.739, 6.465, 0.748], [2.134, 4.354, 7.244], [4.384, 1.794, 8.523]], "C": [[5.935, 6.658, 3.99], [2.145, 0.252, 7.019], [2.265, 2.025, 2.155], [4.765, 7.995, 5.475], [4.311, 5.777, 7.988], [2.097, 1.55, 0.784], [2.841, 3.719, 8.458], [7.555, 8.153, 5.586], [2.016, 3.539, 2.354], [0.856, 2.302, 7.339], [1.65, 8.019, 8.226], [2.178, 5.986, 0.932], [3.45, 6.217, 6.787], [6.501, 3.618, 3.149], [3.735, 6.961, 5.615], [0.343, 7.605, 5.36], [2.311, 1.795, 7.141], [2.92, 2.223, 8.421], [6.032, 4.271, 1.876], [1.833, 5.763, 4.477], [3.198, 2.445, 6.076], [7.96, 0.124, 3.198], [8.583, 2.559, 4.848], [7.338, 0.395, 4.427], [2.864, 3.941, 5.959], [0.787, 2.013, 0.228], [3.037, 6.733, 4.351], [1.859, 6.594, 8.248], [1.984, 5.897, 7.008], [4.802, 3.72, 1.353], [7.724, 0.428, 6.823]], "H": [[0.831, 2.145, 4.386], [8.44, 5.758, 7.895], [3.171, 8.523, 6.902], [4.622, 0.176, 6.187], [6.231, 1.836, 3.646], [5.938, 8.427, 7.004], [0.366, 7.506, 4.282], [0.808, 3.013, 0.64], [5.787, 7.666, 3.54], [3.756, 4.552, 5.885], [6.398, 1.762, 5.963], [6.413, 4.589, 8.119], [4.025, 4.091, 1.996]], "N": [[0.922, 5.72, 3.236], [0.762, 3.77, 7.077], [4.679, 6.488, 2.014], [7.015, 6.274, 3.054], [3.896, 2.513, 3.817], [6.593, 6.356, 0.441], [8.543, 1.099, 2.411], [8.376, 4.488, 1.047], [4.731, 2.206, 1.467], [2.133, 0.684, 4.42], [8.204, 5.068, 5.271], [7.085, 4.069, 7.557], [6.967, 1.668, 6.813], [4.183, 4.665, 3.723], [2.034, 4.288, 4.817], [1.891, 8.12, 2.353], [6.149, 1.075, 4.316], [6.061, 0.014, 1.499], [7.756, 8.494, 8.17], [5.651, 3.661, 5.538], [5.12, 2.852, 7.77], [8.604, 7.073, 1.341], [3.729, 8.049, 0.693], [4.114, 0.209, 3.016], [5.518, 7.972, 7.785], [7.026, 2.235, 0.737], [6.316, 6.054, 6.481]]}}, "structure_relaxed_by_dft": {"cubic_cell_side_angstrom": 8.616, "positions_angstrom": {"B": [[7.247, 3.56, 1.493], [2.899, 3.863, 3.59], [8.397, 1.882, 6.244], [1.6, 8.587, 5.577], [6.06, 5.821, 1.738], [4.587, 5.962, 3.371], [5.684, 6.422, 7.725], [8.008, 5.879, 0.585], [8.257, 1.497, 1.039], [2.357, 8.605, 0.929], [0.58, 4.249, 2.534], [6.6, 2.691, 7.877], [0.277, 7.968, 0.178], [8.11, 5.294, 3.755], [6.776, 4.701, 6.102], [5.947, 6.916, 5.414], [4.331, 4.16, 8.495], [4.516, 0.163, 8.347], [0.857, 6.183, 5.753], [0.528, 3.906, 5.47], [1.36, 0.886, 2.88], [6.56, 7.934, 0.272], [3.086, 1.813, 4.756], [7.87, 3.408, 3.565], [4.99, 0.223, 4.216], [2.851, 8.121, 3.499], [7.806, 7.378, 2.517], [3.745, 1.74, 2.558], [4.72, 8.033, 1.884], [5.099, 3.618, 4.145], [2.304, 4.386, 1.078], [1.332, 6.721, 2.079], [5.911, 1.455, 1.3], [8.45, 4.424, 8.05], [4.742, 2.985, 6.396], [3.735, 6.471, 0.721], [2.156, 4.329, 7.226], [4.407, 1.803, 8.53]], "C": [[5.947, 6.616, 3.923], [2.164, 0.232, 7.016], [2.221, 2.009, 2.169], [4.732, 7.978, 5.459], [4.308, 5.793, 7.966], [2.085, 1.532, 0.786], [2.839, 3.723, 8.471], [7.838, 8.41, 5.631], [1.968, 3.533, 2.355], [0.864, 2.275, 7.331], [1.647, 8.0, 8.218], [2.177, 5.963, 0.954], [3.428, 6.176, 6.809], [6.435, 3.639, 3.183], [3.676, 6.93, 5.597], [0.42, 7.617, 5.36], [2.315, 1.783, 7.14], [2.927, 2.197, 8.425], [6.022, 4.285, 1.881], [1.797, 5.747, 4.483], [3.205, 2.44, 6.083], [7.918, 0.094, 3.193], [8.576, 2.609, 4.823], [7.325, 0.359, 4.45], [2.879, 3.942, 5.943], [0.778, 1.997, 0.225], [2.926, 6.731, 4.428], [1.861, 6.574, 8.281], [1.966, 5.9, 7.012], [4.78, 3.742, 1.365], [7.677, 0.443, 6.896]], "H": [[0.834, 2.184, 4.366], [8.492, 5.777, 7.926], [3.212, 8.537, 6.951], [4.624, 0.133, 6.204], [6.22, 1.895, 3.734], [5.991, 8.374, 6.986], [0.38, 7.522, 4.272], [0.823, 2.994, 0.62], [5.821, 7.621, 3.521], [3.775, 4.54, 5.772], [6.376, 1.727, 5.947], [6.438, 4.614, 8.113], [4.001, 4.1, 1.999]], "N": [[0.924, 5.722, 3.243], [0.775, 3.773, 7.074], [4.681, 6.483, 1.974], [7.056, 6.228, 3.032], [3.885, 2.529, 3.817], [6.616, 6.36, 0.426], [8.49, 1.08, 2.414], [8.374, 4.481, 1.047], [4.715, 2.229, 1.486], [2.156, 0.686, 4.428], [8.219, 5.09, 5.292], [7.103, 4.095, 7.548], [6.996, 1.704, 6.797], [4.124, 4.71, 3.719], [2.002, 4.288, 4.819], [1.894, 8.116, 2.354], [6.129, 1.101, 4.384], [6.063, 0.022, 1.517], [7.773, 8.512, 8.2], [5.641, 3.691, 5.542], [5.125, 2.875, 7.778], [0.011, 7.051, 1.33], [3.736, 8.058, 0.69], [4.119, 0.21, 3.029], [5.543, 7.965, 7.783], [7.013, 2.235, 0.727], [6.32, 6.088, 6.446]]}}, "run_times": ["melt and quenches on learned NEPs in LAMMPS, and an anneal on PET-MAD-S 1.6, 6 runs (108 to 109 atoms): 4,833 to 7,105 s each on 4 vCPUs (AMD EPYC, Intel Xeon).", "r²SCAN+rVV10 relaxation in VASP, 6 runs (108 to 109 atoms): 383 to 796 s each on 16 vCPUs (AMD EPYC, Intel Xeon).", "r²SCAN response to a field in VASP, 3 runs (108 atoms): 406 to 604 s each on 16 vCPUs (AMD EPYC).", "r²SCAN+rVV10 force constants in VASP (108 atoms): 702 s on 16 vCPUs (AMD EPYC).", "r²SCAN+rVV10 elastic constants in VASP, 4 runs (108 to 109 atoms): 422 to 1,240 s each on 16 vCPUs (AMD EPYC, Intel Xeon).", "HSE06 levels in VASP, 4 runs (108 to 109 atoms): 52 to 80 s each on 16 vCPUs (AMD EPYC, Intel Xeon).", "r²SCAN optical spectrum in VASP, 4 runs (108 to 109 atoms): 180 to 282 s each on 16 vCPUs (AMD EPYC, Intel Xeon).", "r²SCAN response to a field in VASP, with no result: 49 s on 16 vCPUs (Intel Xeon).", "r²SCAN+rVV10 force constants in VASP, with no result, 2 runs: 269 to 414 s each on 16 vCPUs (AMD EPYC, Intel Xeon).", "r²SCAN+rVV10 elastic constants in VASP, with no result, 2 runs: 392 to 576 s each on 16 vCPUs (AMD EPYC, Intel Xeon)."]}